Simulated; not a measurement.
{"formula": "Ag(BF4)F", "space_group": "C2/c", "property": "band gap", "method": {"name": "HSE06, without phonons or spin–orbit coupling", "program": "dft", "known_error": "We have no test on such magnets, and in our tests on 44 magnetic insulators of 3d metals HSE06 missed the measured gap by 0.7 eV on average."}, "notes": ["HSE06's band edges were sought on its k-mesh, at points where the ground state's bands lie at or near their edges, and where its own levels pointed to a narrower gap. So a place that symmetry doesn't fix is usually taken from those bands, and is only rough.", "Coordinates of k are in the reciprocal axes of the conventional cell.", "The remaining notes are on the crystal's structure and ground state.", "r²SCAN can choose the wrong magnetic order, or give one to a crystal that really has none."], "structure": {"cell": {"a": 7.702, "b": 7.239, "c": 7.702, "beta": 118.8}, "sites": [["Ag", "4c", 0.25, 0.25, 0], ["B", "4e", 0, 0.1799, 0.25], ["F", "4e", 0, 0.6832, 0.25], ["F", "8f", 0.0992, 0.298, 0.1794], ["F", "8f", 0.1361, 0.0719, 0.4045]], "relaxed_in": "r²SCAN", "starting_structure": "a calculated one from the Alexandria database"}, "values": {"band_gap_eV": 2.97, "gap_type": "indirect, but nearly direct", "valence_top_at": "near k = (0.69, 0, −0.28)", "conduction_bottom_at": "near k = (0.31, 0.43, 0.33)", "least_direct_gap_eV": 2.99, "least_direct_gap_at": "near k = (0.71, 0.3, −0.29)", "sizes_of_the_largest_moments_within_atomic_spheres_μB": {"Ag": 0.59}}, "ground_state": {"method": "r²SCAN", "program": "dft", "energy_above_hull_meV_per_atom": 9, "band_gap_eV": 1.05, "magnetic_order": "antiferromagnetic"}, "notes_on_the_results": {"notes": ["The remaining notes are on the crystal's structure and ground state.", "The crystal lies 9 meV per atom above another structure of this formula, a measured one (COD 1509211) in space group P4/n."]}, "run_times": {"this_property": ["HSE06 single point with band energies (14 atoms, 45 k-points, bands at 10 k-points, spin-polarised): 39 s on 16 vCPUs (AMD EPYC)."]}}